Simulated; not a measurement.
{"subject": "Diffusion of one Mn adatom on Ir(111) under 3% of biaxial compression", "series": ["Adatoms on Ir(111) under 3% of biaxial compression, in which the adatom changes", "Mn adatoms on Ir(111), under strain, in which the biaxial strain changes"], "substrate": "The cell has Ir₆₄ and one adatom, in 10.52 × 10.52 Å at 60°, and is 22.1 Å high. It was cut from the fcc crystal (a = 3.834 Å in r²SCAN+rVV10), with close-packed rows along x, and its lowest 32 atoms are held. The clean slab was relaxed in each semilocal method, also from one random shake, which found nothing lower by over 0.02 eV. No other reconstruction was tried, whatever the real face does.", "method": {"r²SCAN+rVV10": "Plane-wave PAW in the DFT code, with a cutoff of 570 eV (the middle of a smooth one), 3 × 3 k-points centred on Γ, Gaussian smearing of 0.15 eV extrapolated to zero, and a dipole correction. Spin is collinear, with a free moment. Each site and saddle is converged to 0.03 eV/Å on DFT's own forces, and each saddle's DFT curvature along its path is negative or nearly zero, unless a doubt says otherwise. Forces had an SCF tolerance of 1e-6 eV an atom, which is looser than the default. Each energy had the default, and the program's search for lower electronic states.", "PBEsol": "Converged in the same way at its own lattice constant (-0.1%), with a cutoff of 420 eV. Its points began at r²SCAN+rVV10's, and it had no search of its own for other sites or paths.", "RPBE": "Converged in the same way at its own lattice constant (+1.4%), with a cutoff of 420 eV. Its points began at r²SCAN+rVV10's, and it had no search of its own for other sites or paths.", "search": "The learned potential PET-OMat-S v1.0.0, corrected to this case's 12 r²SCAN+rVV10 points, proposed the structures. From 6 unlike places it found 2 sites and traced 1 path between sites, and 4 exchanges with one surface atom, of which DFT followed the lowest if it came within about 0.6 eV of the hops. Every energy here is DFT's, but which sites a saddle joins, and the stability of each point in other directions, rest on that corrected potential. An exchange that DFT didn't follow can still end far below the adatom's lowest site.", "left_out": "The energies have no zero-point or thermal part, and no spin–orbit coupling. The cell is neutral, and the surface has no defects but those named."}, "known_errors": ["No measurement on a strained, capped, alloyed or partly covered metal was compared. Against 87 measured barriers on flat faces, mostly of metals, r²SCAN+rVV10's median error is 26% (0.08 eV), more often too high than too low, which misses our mark of 20%. Between cases that share an adatom or a substrate and differ by over 0.1 eV, it has the right order in 169 of 186 pairs, with a mean error of 47% of the mean difference. The measurements have errors too, and those of different laboratories sometimes differ severalfold. On the 67 that all three have, the median errors are 25% in r²SCAN+rVV10, 26% in PBEsol and 19% in RPBE.", "Against 26 measured adsorption energies of metal atoms, nearly all on metals, r²SCAN+rVV10's median error is 26% (0.53 eV; always guessing the measured median gives 15%), and it binds too strongly in 21. That misses our mark of 10%.", "A harder search from other starts, begun on another potential, was made for 24 random cases of this sort. It changed none of 31 barriers by over 0.03 eV, and 2 more had a value in only one of the searches. Rearranged structures are only met by chance, and it met one over 0.1 eV below the usual search's lowest in 1 of those cases. In one its lowest site was 1.6 eV (20%) higher.", "In 15 random cases on flat metals, two more layers with a finer k-mesh and more vacuum changed barriers by a mean of 0.01 eV (2% of their mean size) and at most 0.03 eV, and adsorption energies by a mean of 0.04 eV (1% or less of their mean size) and at most 0.14 eV. In 1 case the larger cell gave no barrier. In one more the two cells' lowest sites were unlike structures, 2.8 eV apart.", "In 11 random cases on flat metals, a wider cell changed barriers by a mean of 0.01 eV (3% of their mean size) and at most 0.07 eV, and adsorption energies by a mean of 0.04 eV (1% of their mean size) and at most 0.11 eV. In one more the two cells' lowest sites were unlike structures, 1.1 eV apart."], "meanings": "An adsorption energy is from the clean slab and the free atom, and is negative where the atom binds. A barrier for hopping is the highest saddle on the lowest route that was found from the adatom's lowest site to a copy of it, less that site's energy. A structure counts as rearranged, and not as a site, if an atom of the slab has left its place, or if the adatom lies over 2 Å below where it would touch the slab from above (by covalent radii).", "energies_eV": {"barrier for hopping, in the easiest direction": {"r²SCAN+rVV10": 0.149, "PBEsol": 0.17, "RPBE": 0.145}, "adsorption energy": {"r²SCAN+rVV10": -3.806, "PBEsol": -4.029, "RPBE": -3.165}}, "agreement_between_methods": ["The barrier for hopping spans 0.025 eV among these 3 methods, or 16% of their mean size.", "The adsorption energy spans 0.864 eV among these 3 methods, or 24% of their mean size.", "They agree on the sign of each energy that more than one of them gives."], "rates_per_second": {"about": "At 25, 100, 250 and 400 °C, for crossing one copy of that saddle from the site that its barrier counts from, by transition-state theory with no tunnelling or recrossing. Every method takes r²SCAN+rVV10's prefactors, which treat the adatom alone, on a held slab, as a quantum harmonic oscillator. The prefactors haven't been checked against measurements, and an error of 0.1 eV in a barrier changes a rate 49-fold at 25 °C and 5.6-fold at 400 °C.", "hopping, in the easiest direction": {"prefactor": "2.3e12, 2.3e12, 2.3e12, 2.3e12 (from vibrations of 3.0, 3.0 and 6.8 THz at the site, and 3.8 and 6.8 THz across the saddle)", "note": "The barrier is under 3 kT from 400 °C in r²SCAN+rVV10, PBEsol and RPBE. The motion is then no longer by separate hops, and the rate is only a scale.", "r²SCAN+rVV10": "7.0e9, 2.2e10, 8.4e10, 1.8e11", "PBEsol": "3.1e9, 1.2e10, 5.3e10, 1.2e11", "RPBE": "8.1e9, 2.5e10, 9.2e10, 1.9e11", "fastest_over_slowest": "2.6, 2.2, 1.7, 1.5"}}, "routes_in_r²SCAN+rVV10": {"barrier for hopping, in the easiest direction": "Routes of this height span the whole plane. On the corrected potential one of them has 2 moves, of 1.5 and 1.5 Å, and advances by (-2.6, 0.0) Å."}, "sites_and_saddles_in_r²SCAN+rVV10": {"lowest site": {"place": "an hcp hollow (above an atom of the second layer)", "nearest_neighbours_A": "3 Ir at 2.53", "height_over_the_clean_slab's_outermost_atom_A": 2.04, "most_displaced_atom_of_the_slab": "Ir, by 0.06 Å", "adatom's_Bader_charge_e": 0.84, "adatom's_Hirshfeld_moment_muB": 4.44, "cell's_moment_muB": 3.88, "change_in_the_work_function_eV": -1.07, "atoms_around_the_adatom_A": "Mn 0.00 0.00 0.00; Ir 1.35 0.78 -2.00; Ir -1.35 0.78 -2.00; Ir 0.00 -1.56 -2.00; Ir 0.00 3.04 -2.03; Ir 2.64 -1.52 -2.03; Ir -2.64 -1.52 -2.03"}, "saddle of the hop": {"energy_over_the_lowest_site_eV": 0.149, "place": "a bridge", "nearest_neighbours_A": "2 Ir at 2.46", "height_over_the_clean_slab's_outermost_atom_A": 2.07, "most_displaced_atom_of_the_slab": "Ir, by 0.05 Å", "adatom's_Bader_charge_e": 0.84, "adatom's_Hirshfeld_moment_muB": 4.51, "cell's_moment_muB": 3.96, "change_in_the_work_function_eV": -1.1, "adatom's_rough_share_of_the_motion_along_the_path": 0.97, "atoms_around_the_adatom_A": "Mn 0.00 0.00 0.00; Ir -1.36 -0.02 -2.05; Ir 1.36 -0.02 -2.05; Ir 0.00 2.26 -2.03; Ir 0.00 -2.30 -2.02; Ir -2.64 2.27 -2.07; Ir 2.64 2.27 -2.07; Ir -2.64 -2.30 -2.08; Ir 2.64 -2.30 -2.08"}, "other site 1": {"energy_over_the_lowest_site_eV": 0.018, "place": "an fcc hollow (above no atom of the second layer)", "nearest_neighbours_A": "2 Ir at 2.53, 1 Ir at 2.54", "height_over_the_clean_slab's_outermost_atom_A": 2.06, "most_displaced_atom_of_the_slab": "Ir, by 0.05 Å", "adatom's_Bader_charge_e": 0.84, "adatom's_Hirshfeld_moment_muB": 4.45, "cell's_moment_muB": 3.93, "change_in_the_work_function_eV": -1.08, "atoms_around_the_adatom_A": "Mn 0.00 0.00 0.00; Ir 0.00 1.55 -2.01; Ir -1.34 -0.77 -2.01; Ir 1.34 -0.77 -2.01; Ir -2.64 1.52 -2.04; Ir 2.64 1.52 -2.04; Ir 0.00 -3.05 -2.04"}}, "clean_surface": {"work_function_eV": {"r²SCAN+rVV10": 5.63, "PBEsol": 5.61, "RPBE": 5.35}, "top_layer's_d_band_centre_from_the_Fermi_level_eV": {"r²SCAN+rVV10": {"Ir": -2.58}}}, "free_atom": {"moment_muB": {"r²SCAN+rVV10": 5.0, "PBEsol": 5.0, "RPBE": 5.0}}, "run_times": ["r²SCAN+rVV10 relaxation of a bulk metal in the DFT code (1 atoms): 12 s on 8 vCPUs (AMD EPYC).", "r²SCAN+rVV10 relaxation of a clean slab (64 atoms): 561 s on 16 vCPUs (AMD EPYC).", "search for sites and paths on the learned potential PET-OMat-S v1.0.0 (65 atoms): 120 s on 8 vCPUs (AMD EPYC).", "r²SCAN+rVV10 single points that steer the search in the DFT code, 3 runs (65 atoms): 15 to 18 s each on one H100.", "search for sites and paths on the learned potential PET-OMat-S v1.0.0, corrected to the DFT points so far, 2 runs (65 atoms): 112 to 118 s each on 8 vCPUs (AMD EPYC, Intel Xeon).", "r²SCAN+rVV10 points that settle a minimum, and its search for lower states, in the DFT code, 2 runs (65 atoms): 38 to 51 s each on one H100.", "r²SCAN+rVV10 points that settle a saddle, and its search for lower states, in the DFT code (65 atoms): 47 s on one H100.", "r²SCAN+rVV10 single point of a clean slab, with the search for lower states, in the DFT code (64 atoms): 1,066 s on 16 vCPUs (Intel Xeon).", "r²SCAN+rVV10 states of a free atom in the DFT code (1 atoms): 38 s on 8 vCPUs (AMD EPYC).", "r²SCAN+rVV10 single points for the adatom's vibrations in the DFT code, 2 runs (65 atoms): 34 to 36 s each on one H100.", "PBEsol relaxation of a bulk metal in the DFT code (1 atoms): 8 s on 8 vCPUs (AMD EPYC).", "PBEsol relaxation of a clean slab, 2 runs (64 atoms): 25 to 259 s each on 16 vCPUs (AMD EPYC, Intel Xeon).", "PBEsol single point of a clean slab, with the search for lower states, in the DFT code (64 atoms): 249 s on 16 vCPUs (Intel Xeon).", "PBEsol states of a free atom in the DFT code (1 atoms): 10 s on 8 vCPUs (AMD EPYC).", "PBEsol points that settle a minimum, and its search for lower states, in the DFT code, 2 runs (65 atoms): 23 s each on one H100.", "PBEsol points that settle a saddle, and its search for lower states, in the DFT code (65 atoms): 27 s on one H100.", "RPBE relaxation of a bulk metal in the DFT code (1 atoms): 9 s on 8 vCPUs (AMD EPYC).", "RPBE relaxation of a clean slab, 2 runs (64 atoms): 38 to 451 s each on 16 vCPUs (Intel Xeon).", "RPBE single point of a clean slab, with the search for lower states, in the DFT code (64 atoms): 300 s on 16 vCPUs (AMD EPYC).", "RPBE states of a free atom in the DFT code (1 atoms): 13 s on 8 vCPUs (AMD EPYC).", "RPBE points that settle a minimum, and its search for lower states, in the DFT code, 2 runs (65 atoms): 27 s each on one H100.", "RPBE points that settle a saddle, and its search for lower states, in the DFT code (65 atoms): 30 s on one H100."]}